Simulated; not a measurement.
{"formula": "OsO2F3", "space_group": "Pc", "property": "Bader charges", "method": {"name": "r²SCAN+rVV10, with Bader's analysis of the density", "program": "our DFT code", "known_error": "In our tests on over 100 crystals, our DFT code's and VASP's mean charges of an element differed by 0.01 e in the median, and by about 0.3 e at most, in perchlorates, where our DFT code's match a calculation with all the electrons."}, "notes": ["Sites are numbered by element in the order of the structure's list, and are given only where an element's atoms differ by 0.05 e or more.", "A Bader charge is not an oxidation state: in a salt it's usually smaller, and in an alloy it also counts how the atoms share the space.", "Our own script averages the atoms' charges, and gives any maximum of the density on a bond between two like atoms of a non-metal or metalloid to those atoms.", "The values leave out spin–orbit coupling."], "caution": "The crystal's structure or ground state is in some doubt; see the notes after the results.", "structure": {"cell": {"a": 5.317, "b": 4.922, "c": 11.917, "beta": 99.42}, "sites": [["Os", "2a", 0, 0.0072, 0], ["Os", "2a", 0.3797, 0.4727, 0.7201], ["O", "2a", 0.4343, 0.3591, 0.3444], ["O", "2a", 0.516, 0.1682, 0.7511], ["O", "2a", 0.5797, 0.3777, 0.1429], ["O", "2a", 0.7659, 0.1248, 0.5572], ["F", "2a", 0.0482, 0.3608, 0.733], ["F", "2a", 0.1318, 0.1994, 0.1479], ["F", "2a", 0.2199, 0.3177, 0.5517], ["F", "2a", 0.3094, 0.1308, 0.9648], ["F", "2a", 0.8462, 0.3283, 0.9403], ["F", "2a", 0.9332, 0.1431, 0.3546]], "relaxed_in": "r²SCAN+rVV10", "starting_structure": "a measured one from the Crystallography Open Database"}, "values": {"mean_charges_e": {"Os": 2.9, "O": -0.57, "F": -0.59}, "charges_of_unlike_sites_e": {"Os1": 2.82, "Os2": 2.98, "O1": -0.56, "O2": -0.57, "O3": -0.59, "O4": -0.54, "F1": -0.56, "F2": -0.66, "F3": -0.65, "F4": -0.58, "F5": -0.55, "F6": -0.54}, "mean_basin_volumes_Å3": {"Os": 9.8, "O": 14.1, "F": 13.0}}, "ground_state": {"method": "r²SCAN+rVV10", "program": "our DFT code", "energy_above_hull_meV_per_atom": 22, "magnetic_order": "none"}, "notes_on_the_results": {"notes": ["The remaining notes are on the crystal's structure and ground state.", "Its volume ends 5% smaller than in the measured structure from which it began. The calculation leaves out thermal and zero-point expansion.", "At its size, the gap in r²SCAN+rVV10 is typically 20 to 40% too narrow, by our tests, and can be under half the real one."]}, "run_times": {"this_property": ["Our DFT code, r²SCAN+rVV10 single point with Bader charges (24 atoms, 120 k-points): 28 s on 16 vCPUs (AMD EPYC)."]}}